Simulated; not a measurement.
{"series": "the passivants of one N vacancy (at N224, a vacancy of N) in a stack of Si₃N₄ on Si(001), by the passivant", "what_changes": "the passivant", "about": "These values are gathered from the members' own records, and the series may have further members that aren't given here. A pair of members is compared in the methods that have both. The methods disagree on it if two put it in opposite orders, each by more than any stated margin, and it's otherwise too close to tell if one is within that margin. Signs are counted likewise. A percentage is null where the mean size is within the margin. Agreement between methods doesn't show that they're right.", "quantities": [{"quantity": "the binding energy against the free atoms or radicals, in eV, with the Fermi level at mid-gap in Si", "methods_and_checks": ["Plane-wave PAW DFT, with waves that fade out about a cutoff of 510 eV and end at 561, the one k-point (¼, ¼, ¼) and 0.01 eV of Gaussian smearing. The meta-GGA r²SCAN and the screened hybrid HSE06 each relaxed all the atoms, at a fixed lattice. The learned potential PET-MAD proposed the forms. Each defect is in its lowest held charge, and a group such as OH is whole unless a note says otherwise. A layer's band edges are calculated apart, in the same functional on a k-mesh, and lined up by the potential at its inner atoms. They are the bulk material's, and lack a thin layer's confinement, though a monolayer's are those of the lone sheet. A crystal's have r²SCAN's shift from spin–orbit coupling, which nothing else has, and a glass's lie in the tails of its bands. Against 10 measured activation energies of H₂'s reaction with dangling bonds and of the H's loss, with zero-point terms, HSE06 was 0.35 eV off on average (16% of their size). That missed our marks, but beat predicting no change between like cases. The others' mean misses were: HISS 0.36 eV (17%), r²SCAN 0.39 eV (18%). At the Si and Ge of a channel, its barriers counted from H₂ in the gas were on average 0.33 eV too low (21%), and its energies to free an H atom 0.48 eV too high (18%). Some of the measured barriers count from H₂ dissolved in the oxide, which could move that first error by 0.1 eV (6%) either way. Those are all in Si, SiGe, SiC or SiO₂, and no other material's, passivant's or step's energy was checked. r²SCAN's anharmonic X–H stretches were on average 2.6% from 12 measured ones, some of them on free surfaces. That failed our check, as it did no better between like cases than predicting no change. Against 10 measured levels of dangling bonds at Si and SiC under SiO₂, HSE06 was 0.58 eV off on average (28% of the gap). That failed our check, as it did no better between like cases than predicting no change. On Si its +1/0 levels were on average 0.31 eV too low (28%), and its 0/−1 levels 0.13 eV too high (12%). On SiC those of a C adatom over a second-layer C, which may not be the measured centre, were 2.01 eV too high (62%). Against 46 measured levels of main-group defects in bulk crystals, placed in the middle of such stacks' channels, HSE06 gave a value for 43, and was 0.13 eV off on average (7% of the gap). That missed our marks, but beat predicting no change between like cases. Against 24 measured levels of transition metals placed likewise, HSE06 was 0.18 eV off on average (13% of the gap). That passed our check. Against 9 measured levels in insulators, which are less surely assigned, HSE06 gave a value for 7, and was 0.54 eV off on average (8% of the insulator's calculated gap), mostly too low. That missed our marks, but beat predicting no change between like cases. Against 36 measured valence offsets at insulators, HSE06 was 0.73 eV off on average (36% of their size), mostly too low. That missed our marks, but beat predicting no change between like cases. HSE06's isotropic hyperfine couplings were a median of 22% from 9 measured ones. That missed our marks, but beat predicting no change between like cases. For Si₃N₄ on Si(001), the HSE06 barrier for holes from Si into amorphous Si₃N₄, as a mean over its interfaces, is 0.43 eV (23%) under the median of 5 laboratories' measurements. For Si₃N₄ on Si(001), the HSE06 barrier for electrons from the valence edge of Si into amorphous Si₃N₄, as a mean over its interfaces, is 0.20 eV (6%) under one laboratory's measurement. At the nitride's K centre (a dangling bond on Si with three N behind it), HSE06 had the neutral's spin on that Si, as measured, at 6 of 6 sites, and the measured negative U at 2 of 6 sites (with no value at 1). The mean of its two levels was 1.22 eV too low (27% of the gap). This is no independent check. "], "members": [{"member": "2 H", "note": "At mid-gap HSE06 has the charge 0 when bare, and +1 with the passivant. Bare: In HSE06's charge +1, 0 and −1 the atoms that have moved or rebonded reach nearly or right across the cell, so that form may need its own periodic images. In HSE06's charge +3 the passivant has left the vacancy's neighbours, and bonds only to N206 and N248. That charge's energies and levels are those of the open vacancy with the passivant beside it. In HSE06's charge +2 the passivant has left the vacancy's neighbours, and bonds only to N206 and N248. That charge's energies and levels are those of the open vacancy with the passivant beside it. Bare: In HSE06's charge +1, 0 and −1 the stack has rebonded well beyond the defect, and an atom over 5 Å away has moved by over 1 Å. Its energy and levels include that rearrangement. Bare: In HSE06's charge +1, 0 and −1 one of the stack's own H atoms has left its bond (N141–H142), which makes another defect. Its energy and levels include that reaction. With the passivant: In charge −1 the atoms ended in different forms in HSE06 and r²SCAN, so part of their difference is one of structure. With the passivant: In HSE06's charge +3, +2, +1 and −1 the stack has rebonded well beyond the defect, and an atom over 5 Å away has moved by over 1 Å. Its energy and levels include that rearrangement. With the passivant: In HSE06's charge +3, +2, +1 and −1 one of the stack's own H atoms has left its bond (N141–H142), which makes another defect. Its energy and levels include that reaction.", "HSE06": 5.74, "HISS": 5.86, "r²SCAN": 5.68}, {"member": "F", "note": "Bare: In HSE06's charge +1, 0 and −1 the atoms that have moved or rebonded reach nearly or right across the cell, so that form may need its own periodic images. This site's other passivants may count from the higher form, so their energies needn't compare with these. Bare: In HSE06's charge +1, 0 and −1 the stack has rebonded well beyond the defect, and an atom over 5 Å away has moved by over 1 Å. Its energy and levels include that rearrangement. Bare: In HSE06's charge +1, 0 and −1 one of the stack's own H atoms has left its bond (N141–H142), which makes another defect. Its energy and levels include that reaction. With the passivant: In charge −2 the atoms ended in different forms in HSE06 and r²SCAN, so part of their difference is one of structure. With the passivant: In HSE06's charge 0, −1 and −2 the stack has rebonded well beyond the defect, and an atom over 5 Å away has moved by over 1 Å. Its energy and levels include that rearrangement. With the passivant: In HSE06's charge 0 one of the stack's own H atoms has left its bond (N141–H142), which makes another defect. Its energy and levels include that reaction.", "HSE06": 6.39, "HISS": 6.57, "r²SCAN": 6.58}, {"member": "H", "note": "Bare: In HSE06's charge +1, 0 and −1 the atoms that have moved or rebonded reach nearly or right across the cell, so that form may need its own periodic images. In HSE06's charge +2 the passivant has left the vacancy's neighbours, and bonds only to N206. That charge's energies and levels are those of the open vacancy with the passivant beside it. In HSE06's charge +1 the passivant has left the vacancy's neighbours, and bonds only to N206. That charge's energies and levels are those of the open vacancy with the passivant beside it. This site's other passivants may count from the higher form, so their energies needn't compare with these. Bare: In HSE06's charge +1, 0 and −1 the stack has rebonded well beyond the defect, and an atom over 5 Å away has moved by over 1 Å. Its energy and levels include that rearrangement. Bare: In HSE06's charge +1, 0 and −1 one of the stack's own H atoms has left its bond (N141–H142), which makes another defect. Its energy and levels include that reaction. With the passivant: In HSE06's charge +2, +1, 0, −1 and −2 the stack has rebonded well beyond the defect, and an atom over 5 Å away has moved by over 1 Å. Its energy and levels include that rearrangement. With the passivant: In HSE06's charge +2, +1, 0, −1 and −2 one of the stack's own H atoms has left its bond (N141–H142 and N143–H144), which makes another defect. Its energy and levels include that reaction.", "HSE06": 3.89, "HISS": 3.99, "r²SCAN": 3.91}, {"member": "O", "note": "At mid-gap HSE06 has the charge 0 when bare, and +1 with the passivant. Bare: In HSE06's charge +1, 0 and −1 the atoms that have moved or rebonded reach nearly or right across the cell, so that form may need its own periodic images. Bare: In HSE06's charge +1, 0 and −1 the stack has rebonded well beyond the defect, and an atom over 5 Å away has moved by over 1 Å. Its energy and levels include that rearrangement. Bare: In HSE06's charge +1, 0 and −1 one of the stack's own H atoms has left its bond (N141–H142), which makes another defect. Its energy and levels include that reaction. With the passivant: In HSE06's charge +1 and −1 the stack has rebonded well beyond the defect, and an atom over 5 Å away has moved by over 1 Å. Its energy and levels include that rearrangement. With the passivant: In HSE06's charge +1 and −1 one of the stack's own H atoms has left its bond (N141–H142), which makes another defect. Its energy and levels include that reaction.", "HSE06": 7.47, "HISS": 7.68, "r²SCAN": 7.58}], "agreement": {"margin": 0.05, "all methods": {"on_each_member's_sign": {"agree": 4, "disagree": 0}, "on_each_pair's_order": {"agree": 6, "disagree": 0}}, "HISS against HSE06": {"on_each_member's_sign": {"agree": 4, "disagree": 0}, "on_each_pair's_order": {"agree": 6, "disagree": 0}, "mean_difference": 0.153, "mean_absolute_difference_as_percent_of_the_mean_size": 2.6, "mean_absolute_difference_in_changes_between_members_as_percent_of_their_mean_size": 3.4}, "r²SCAN against HSE06": {"on_each_member's_sign": {"agree": 4, "disagree": 0}, "on_each_pair's_order": {"agree": 6, "disagree": 0}, "mean_difference": 0.065, "mean_absolute_difference_as_percent_of_the_mean_size": 1.6, "mean_absolute_difference_in_changes_between_members_as_percent_of_their_mean_size": 7.4}}}, {"quantity": "the energy that passivation takes up, in eV, with atoms exchanged with their elements and the Fermi level at mid-gap in Si", "methods_and_checks": ["Plane-wave PAW DFT, with waves that fade out about a cutoff of 510 eV and end at 561, the one k-point (¼, ¼, ¼) and 0.01 eV of Gaussian smearing. The meta-GGA r²SCAN and the screened hybrid HSE06 each relaxed all the atoms, at a fixed lattice. The learned potential PET-MAD proposed the forms. Each defect is in its lowest held charge, and a group such as OH is whole unless a note says otherwise. A layer's band edges are calculated apart, in the same functional on a k-mesh, and lined up by the potential at its inner atoms. They are the bulk material's, and lack a thin layer's confinement, though a monolayer's are those of the lone sheet. A crystal's have r²SCAN's shift from spin–orbit coupling, which nothing else has, and a glass's lie in the tails of its bands. Against 10 measured activation energies of H₂'s reaction with dangling bonds and of the H's loss, with zero-point terms, HSE06 was 0.35 eV off on average (16% of their size). That missed our marks, but beat predicting no change between like cases. The others' mean misses were: HISS 0.36 eV (17%), r²SCAN 0.39 eV (18%). At the Si and Ge of a channel, its barriers counted from H₂ in the gas were on average 0.33 eV too low (21%), and its energies to free an H atom 0.48 eV too high (18%). Some of the measured barriers count from H₂ dissolved in the oxide, which could move that first error by 0.1 eV (6%) either way. Those are all in Si, SiGe, SiC or SiO₂, and no other material's, passivant's or step's energy was checked. r²SCAN's anharmonic X–H stretches were on average 2.6% from 12 measured ones, some of them on free surfaces. That failed our check, as it did no better between like cases than predicting no change. Against 10 measured levels of dangling bonds at Si and SiC under SiO₂, HSE06 was 0.58 eV off on average (28% of the gap). That failed our check, as it did no better between like cases than predicting no change. On Si its +1/0 levels were on average 0.31 eV too low (28%), and its 0/−1 levels 0.13 eV too high (12%). On SiC those of a C adatom over a second-layer C, which may not be the measured centre, were 2.01 eV too high (62%). Against 46 measured levels of main-group defects in bulk crystals, placed in the middle of such stacks' channels, HSE06 gave a value for 43, and was 0.13 eV off on average (7% of the gap). That missed our marks, but beat predicting no change between like cases. Against 24 measured levels of transition metals placed likewise, HSE06 was 0.18 eV off on average (13% of the gap). That passed our check. Against 9 measured levels in insulators, which are less surely assigned, HSE06 gave a value for 7, and was 0.54 eV off on average (8% of the insulator's calculated gap), mostly too low. That missed our marks, but beat predicting no change between like cases. Against 36 measured valence offsets at insulators, HSE06 was 0.73 eV off on average (36% of their size), mostly too low. That missed our marks, but beat predicting no change between like cases. HSE06's isotropic hyperfine couplings were a median of 22% from 9 measured ones. That missed our marks, but beat predicting no change between like cases. For Si₃N₄ on Si(001), the HSE06 barrier for holes from Si into amorphous Si₃N₄, as a mean over its interfaces, is 0.43 eV (23%) under the median of 5 laboratories' measurements. For Si₃N₄ on Si(001), the HSE06 barrier for electrons from the valence edge of Si into amorphous Si₃N₄, as a mean over its interfaces, is 0.20 eV (6%) under one laboratory's measurement. At the nitride's K centre (a dangling bond on Si with three N behind it), HSE06 had the neutral's spin on that Si, as measured, at 6 of 6 sites, and the measured negative U at 2 of 6 sites (with no value at 1). The mean of its two levels was 1.22 eV too low (27% of the gap). This is no independent check. "], "members": [{"member": "2 H", "note": "At mid-gap HSE06 has the charge 0 when bare, and +1 with the passivant. Bare: In HSE06's charge +1, 0 and −1 the atoms that have moved or rebonded reach nearly or right across the cell, so that form may need its own periodic images. In HSE06's charge +3 the passivant has left the vacancy's neighbours, and bonds only to N206 and N248. That charge's energies and levels are those of the open vacancy with the passivant beside it. In HSE06's charge +2 the passivant has left the vacancy's neighbours, and bonds only to N206 and N248. That charge's energies and levels are those of the open vacancy with the passivant beside it. Bare: In HSE06's charge +1, 0 and −1 the stack has rebonded well beyond the defect, and an atom over 5 Å away has moved by over 1 Å. Its energy and levels include that rearrangement. Bare: In HSE06's charge +1, 0 and −1 one of the stack's own H atoms has left its bond (N141–H142), which makes another defect. Its energy and levels include that reaction. With the passivant: In charge −1 the atoms ended in different forms in HSE06 and r²SCAN, so part of their difference is one of structure. With the passivant: In HSE06's charge +3, +2, +1 and −1 the stack has rebonded well beyond the defect, and an atom over 5 Å away has moved by over 1 Å. Its energy and levels include that rearrangement. With the passivant: In HSE06's charge +3, +2, +1 and −1 one of the stack's own H atoms has left its bond (N141–H142), which makes another defect. Its energy and levels include that reaction.", "HSE06": -1.21, "HISS": -1.33, "r²SCAN": -1.02}, {"member": "F", "note": "Bare: In HSE06's charge +1, 0 and −1 the atoms that have moved or rebonded reach nearly or right across the cell, so that form may need its own periodic images. This site's other passivants may count from the higher form, so their energies needn't compare with these. Bare: In HSE06's charge +1, 0 and −1 the stack has rebonded well beyond the defect, and an atom over 5 Å away has moved by over 1 Å. Its energy and levels include that rearrangement. Bare: In HSE06's charge +1, 0 and −1 one of the stack's own H atoms has left its bond (N141–H142), which makes another defect. Its energy and levels include that reaction. With the passivant: In charge −2 the atoms ended in different forms in HSE06 and r²SCAN, so part of their difference is one of structure. With the passivant: In HSE06's charge 0, −1 and −2 the stack has rebonded well beyond the defect, and an atom over 5 Å away has moved by over 1 Å. Its energy and levels include that rearrangement. With the passivant: In HSE06's charge 0 one of the stack's own H atoms has left its bond (N141–H142), which makes another defect. Its energy and levels include that reaction.", "HSE06": -5.61, "HISS": -5.92, "r²SCAN": -5.72}, {"member": "H", "note": "Bare: In HSE06's charge +1, 0 and −1 the atoms that have moved or rebonded reach nearly or right across the cell, so that form may need its own periodic images. In HSE06's charge +2 the passivant has left the vacancy's neighbours, and bonds only to N206. That charge's energies and levels are those of the open vacancy with the passivant beside it. In HSE06's charge +1 the passivant has left the vacancy's neighbours, and bonds only to N206. That charge's energies and levels are those of the open vacancy with the passivant beside it. This site's other passivants may count from the higher form, so their energies needn't compare with these. Bare: In HSE06's charge +1, 0 and −1 the stack has rebonded well beyond the defect, and an atom over 5 Å away has moved by over 1 Å. Its energy and levels include that rearrangement. Bare: In HSE06's charge +1, 0 and −1 one of the stack's own H atoms has left its bond (N141–H142), which makes another defect. Its energy and levels include that reaction. With the passivant: In HSE06's charge +2, +1, 0, −1 and −2 the stack has rebonded well beyond the defect, and an atom over 5 Å away has moved by over 1 Å. Its energy and levels include that rearrangement. With the passivant: In HSE06's charge +2, +1, 0, −1 and −2 one of the stack's own H atoms has left its bond (N141–H142 and N143–H144), which makes another defect. Its energy and levels include that reaction.", "HSE06": -1.62, "HISS": -1.72, "r²SCAN": -1.57}, {"member": "O", "note": "At mid-gap HSE06 has the charge 0 when bare, and +1 with the passivant. Bare: In HSE06's charge +1, 0 and −1 the atoms that have moved or rebonded reach nearly or right across the cell, so that form may need its own periodic images. Bare: In HSE06's charge +1, 0 and −1 the stack has rebonded well beyond the defect, and an atom over 5 Å away has moved by over 1 Å. Its energy and levels include that rearrangement. Bare: In HSE06's charge +1, 0 and −1 one of the stack's own H atoms has left its bond (N141–H142), which makes another defect. Its energy and levels include that reaction. With the passivant: In HSE06's charge +1 and −1 the stack has rebonded well beyond the defect, and an atom over 5 Å away has moved by over 1 Å. Its energy and levels include that rearrangement. With the passivant: In HSE06's charge +1 and −1 one of the stack's own H atoms has left its bond (N141–H142), which makes another defect. Its energy and levels include that reaction.", "HSE06": -4.75, "HISS": -5.15, "r²SCAN": -4.75}], "agreement": {"margin": 0.05, "all methods": {"on_each_member's_sign": {"agree": 4, "disagree": 0}, "on_each_pair's_order": {"agree": 6, "disagree": 0}}, "HISS against HSE06": {"on_each_member's_sign": {"agree": 4, "disagree": 0}, "on_each_pair's_order": {"agree": 6, "disagree": 0}, "mean_difference": -0.232, "mean_absolute_difference_as_percent_of_the_mean_size": 7.1, "mean_absolute_difference_in_changes_between_members_as_percent_of_their_mean_size": 6.7}, "r²SCAN against HSE06": {"on_each_member's_sign": {"agree": 4, "disagree": 0}, "on_each_pair's_order": {"agree": 6, "disagree": 0}, "mean_difference": 0.0325, "mean_absolute_difference_as_percent_of_the_mean_size": 2.7, "mean_absolute_difference_in_changes_between_members_as_percent_of_their_mean_size": 5.8}}}, {"quantity": "the level +2/+1 with the passivant, in eV over the valence edge of Si", "methods_and_checks": ["Plane-wave PAW DFT, with waves that fade out about a cutoff of 510 eV and end at 561, the one k-point (¼, ¼, ¼) and 0.01 eV of Gaussian smearing. The meta-GGA r²SCAN and the screened hybrid HSE06 each relaxed all the atoms, at a fixed lattice. The learned potential PET-MAD proposed the forms. Each defect is in its lowest held charge, and a group such as OH is whole unless a note says otherwise. A layer's band edges are calculated apart, in the same functional on a k-mesh, and lined up by the potential at its inner atoms. They are the bulk material's, and lack a thin layer's confinement, though a monolayer's are those of the lone sheet. A crystal's have r²SCAN's shift from spin–orbit coupling, which nothing else has, and a glass's lie in the tails of its bands. Against 10 measured activation energies of H₂'s reaction with dangling bonds and of the H's loss, with zero-point terms, HSE06 was 0.35 eV off on average (16% of their size). That missed our marks, but beat predicting no change between like cases. The others' mean misses were: HISS 0.36 eV (17%), r²SCAN 0.39 eV (18%). At the Si and Ge of a channel, its barriers counted from H₂ in the gas were on average 0.33 eV too low (21%), and its energies to free an H atom 0.48 eV too high (18%). Some of the measured barriers count from H₂ dissolved in the oxide, which could move that first error by 0.1 eV (6%) either way. Those are all in Si, SiGe, SiC or SiO₂, and no other material's, passivant's or step's energy was checked. r²SCAN's anharmonic X–H stretches were on average 2.6% from 12 measured ones, some of them on free surfaces. That failed our check, as it did no better between like cases than predicting no change. Against 10 measured levels of dangling bonds at Si and SiC under SiO₂, HSE06 was 0.58 eV off on average (28% of the gap). That failed our check, as it did no better between like cases than predicting no change. On Si its +1/0 levels were on average 0.31 eV too low (28%), and its 0/−1 levels 0.13 eV too high (12%). On SiC those of a C adatom over a second-layer C, which may not be the measured centre, were 2.01 eV too high (62%). Against 46 measured levels of main-group defects in bulk crystals, placed in the middle of such stacks' channels, HSE06 gave a value for 43, and was 0.13 eV off on average (7% of the gap). That missed our marks, but beat predicting no change between like cases. Against 24 measured levels of transition metals placed likewise, HSE06 was 0.18 eV off on average (13% of the gap). That passed our check. Against 9 measured levels in insulators, which are less surely assigned, HSE06 gave a value for 7, and was 0.54 eV off on average (8% of the insulator's calculated gap), mostly too low. That missed our marks, but beat predicting no change between like cases. Against 36 measured valence offsets at insulators, HSE06 was 0.73 eV off on average (36% of their size), mostly too low. That missed our marks, but beat predicting no change between like cases. HSE06's isotropic hyperfine couplings were a median of 22% from 9 measured ones. That missed our marks, but beat predicting no change between like cases. For Si₃N₄ on Si(001), the HSE06 barrier for holes from Si into amorphous Si₃N₄, as a mean over its interfaces, is 0.43 eV (23%) under the median of 5 laboratories' measurements. For Si₃N₄ on Si(001), the HSE06 barrier for electrons from the valence edge of Si into amorphous Si₃N₄, as a mean over its interfaces, is 0.20 eV (6%) under one laboratory's measurement. At the nitride's K centre (a dangling bond on Si with three N behind it), HSE06 had the neutral's spin on that Si, as measured, at 6 of 6 sites, and the measured negative U at 2 of 6 sites (with no value at 1). The mean of its two levels was 1.22 eV too low (27% of the gap). This is no independent check. "], "members": [{"member": "2 H", "note": "In HSE06 these two charges are never the lowest together. In HSE06's charge +3 the passivant has left the vacancy's neighbours, and bonds only to N206 and N248. That charge's energies and levels are those of the open vacancy with the passivant beside it. In HSE06's charge +2 the passivant has left the vacancy's neighbours, and bonds only to N206 and N248. That charge's energies and levels are those of the open vacancy with the passivant beside it. Bare: In HSE06's charge +1, 0 and −1 the stack has rebonded well beyond the defect, and an atom over 5 Å away has moved by over 1 Å. Its energy and levels include that rearrangement. Bare: In HSE06's charge +1, 0 and −1 one of the stack's own H atoms has left its bond (N141–H142), which makes another defect. Its energy and levels include that reaction. With the passivant: In charge −1 the atoms ended in different forms in HSE06 and r²SCAN, so part of their difference is one of structure. With the passivant: In HSE06's charge +3, +2, +1 and −1 the stack has rebonded well beyond the defect, and an atom over 5 Å away has moved by over 1 Å. Its energy and levels include that rearrangement. With the passivant: In HSE06's charge +3, +2, +1 and −1 one of the stack's own H atoms has left its bond (N141–H142), which makes another defect. Its energy and levels include that reaction.", "HSE06": -0.63, "HISS": -0.39, "TASK": -1.28, "r²SCAN": -0.94}, {"member": "H", "note": "In HSE06 these two charges are never the lowest together. In HSE06's charge +2 the passivant has left the vacancy's neighbours, and bonds only to N206. That charge's energies and levels are those of the open vacancy with the passivant beside it. In HSE06's charge +1 the passivant has left the vacancy's neighbours, and bonds only to N206. That charge's energies and levels are those of the open vacancy with the passivant beside it. This site's other passivants may count from the higher form, so their energies needn't compare with these. Bare: In HSE06's charge +1, 0 and −1 the stack has rebonded well beyond the defect, and an atom over 5 Å away has moved by over 1 Å. Its energy and levels include that rearrangement. Bare: In HSE06's charge +1, 0 and −1 one of the stack's own H atoms has left its bond (N141–H142), which makes another defect. Its energy and levels include that reaction. With the passivant: In HSE06's charge +2, +1, 0, −1 and −2 the stack has rebonded well beyond the defect, and an atom over 5 Å away has moved by over 1 Å. Its energy and levels include that rearrangement. With the passivant: In HSE06's charge +2, +1, 0, −1 and −2 one of the stack's own H atoms has left its bond (N141–H142 and N143–H144), which makes another defect. Its energy and levels include that reaction.", "HSE06": 0.13, "HISS": 0.3, "TASK": -0.25, "r²SCAN": -0.22}], "agreement": {"margin": 0.05, "HISS against HSE06": {"on_each_member's_sign": {"agree": 2, "disagree": 0}, "on_each_pair's_order": {"agree": 1, "disagree": 0}, "mean_difference": 0.205, "mean_absolute_difference_as_percent_of_the_mean_size": 53.9, "mean_absolute_difference_in_changes_between_members_as_percent_of_their_mean_size": 9.2}, "TASK against HSE06": {"on_each_member's_sign": {"agree": 1, "disagree": 1}, "on_each_pair's_order": {"agree": 1, "disagree": 0}, "mean_difference": -0.515, "mean_absolute_difference_as_percent_of_the_mean_size": 135.5, "mean_absolute_difference_in_changes_between_members_as_percent_of_their_mean_size": 35.5}, "r²SCAN against HSE06": {"on_each_member's_sign": {"agree": 1, "disagree": 1}, "on_each_pair's_order": {"agree": 1, "disagree": 0}, "mean_difference": -0.33, "mean_absolute_difference_as_percent_of_the_mean_size": 86.8, "mean_absolute_difference_in_changes_between_members_as_percent_of_their_mean_size": 5.3}}}, {"quantity": "the level +1/0 with the passivant, in eV over the valence edge of Si", "methods_and_checks": ["Plane-wave PAW DFT, with waves that fade out about a cutoff of 510 eV and end at 561, the one k-point (¼, ¼, ¼) and 0.01 eV of Gaussian smearing. The meta-GGA r²SCAN and the screened hybrid HSE06 each relaxed all the atoms, at a fixed lattice. The learned potential PET-MAD proposed the forms. Each defect is in its lowest held charge, and a group such as OH is whole unless a note says otherwise. A layer's band edges are calculated apart, in the same functional on a k-mesh, and lined up by the potential at its inner atoms. They are the bulk material's, and lack a thin layer's confinement, though a monolayer's are those of the lone sheet. A crystal's have r²SCAN's shift from spin–orbit coupling, which nothing else has, and a glass's lie in the tails of its bands. Against 10 measured activation energies of H₂'s reaction with dangling bonds and of the H's loss, with zero-point terms, HSE06 was 0.35 eV off on average (16% of their size). That missed our marks, but beat predicting no change between like cases. The others' mean misses were: HISS 0.36 eV (17%), r²SCAN 0.39 eV (18%). At the Si and Ge of a channel, its barriers counted from H₂ in the gas were on average 0.33 eV too low (21%), and its energies to free an H atom 0.48 eV too high (18%). Some of the measured barriers count from H₂ dissolved in the oxide, which could move that first error by 0.1 eV (6%) either way. Those are all in Si, SiGe, SiC or SiO₂, and no other material's, passivant's or step's energy was checked. r²SCAN's anharmonic X–H stretches were on average 2.6% from 12 measured ones, some of them on free surfaces. That failed our check, as it did no better between like cases than predicting no change. Against 10 measured levels of dangling bonds at Si and SiC under SiO₂, HSE06 was 0.58 eV off on average (28% of the gap). That failed our check, as it did no better between like cases than predicting no change. On Si its +1/0 levels were on average 0.31 eV too low (28%), and its 0/−1 levels 0.13 eV too high (12%). On SiC those of a C adatom over a second-layer C, which may not be the measured centre, were 2.01 eV too high (62%). Against 46 measured levels of main-group defects in bulk crystals, placed in the middle of such stacks' channels, HSE06 gave a value for 43, and was 0.13 eV off on average (7% of the gap). That missed our marks, but beat predicting no change between like cases. Against 24 measured levels of transition metals placed likewise, HSE06 was 0.18 eV off on average (13% of the gap). That passed our check. Against 9 measured levels in insulators, which are less surely assigned, HSE06 gave a value for 7, and was 0.54 eV off on average (8% of the insulator's calculated gap), mostly too low. That missed our marks, but beat predicting no change between like cases. Against 36 measured valence offsets at insulators, HSE06 was 0.73 eV off on average (36% of their size), mostly too low. That missed our marks, but beat predicting no change between like cases. HSE06's isotropic hyperfine couplings were a median of 22% from 9 measured ones. That missed our marks, but beat predicting no change between like cases. For Si₃N₄ on Si(001), the HSE06 barrier for holes from Si into amorphous Si₃N₄, as a mean over its interfaces, is 0.43 eV (23%) under the median of 5 laboratories' measurements. For Si₃N₄ on Si(001), the HSE06 barrier for electrons from the valence edge of Si into amorphous Si₃N₄, as a mean over its interfaces, is 0.20 eV (6%) under one laboratory's measurement. At the nitride's K centre (a dangling bond on Si with three N behind it), HSE06 had the neutral's spin on that Si, as measured, at 6 of 6 sites, and the measured negative U at 2 of 6 sites (with no value at 1). The mean of its two levels was 1.22 eV too low (27% of the gap). This is no independent check. "], "members": [{"member": "2 H", "note": "In HSE06 these two charges are never the lowest together. In HSE06's charge +3 the passivant has left the vacancy's neighbours, and bonds only to N206 and N248. That charge's energies and levels are those of the open vacancy with the passivant beside it. In HSE06's charge +2 the passivant has left the vacancy's neighbours, and bonds only to N206 and N248. That charge's energies and levels are those of the open vacancy with the passivant beside it. Bare: In HSE06's charge +1, 0 and −1 the stack has rebonded well beyond the defect, and an atom over 5 Å away has moved by over 1 Å. Its energy and levels include that rearrangement. Bare: In HSE06's charge +1, 0 and −1 one of the stack's own H atoms has left its bond (N141–H142), which makes another defect. Its energy and levels include that reaction. With the passivant: In charge −1 the atoms ended in different forms in HSE06 and r²SCAN, so part of their difference is one of structure. With the passivant: In HSE06's charge +3, +2, +1 and −1 the stack has rebonded well beyond the defect, and an atom over 5 Å away has moved by over 1 Å. Its energy and levels include that rearrangement. With the passivant: In HSE06's charge +3, +2, +1 and −1 one of the stack's own H atoms has left its bond (N141–H142), which makes another defect. Its energy and levels include that reaction.", "HSE06": 2.27, "HISS": 2.31, "TASK": 1.96, "r²SCAN": 1.85}, {"member": "H", "note": "In HSE06 these two charges are never the lowest together. In HSE06's charge +2 the passivant has left the vacancy's neighbours, and bonds only to N206. That charge's energies and levels are those of the open vacancy with the passivant beside it. In HSE06's charge +1 the passivant has left the vacancy's neighbours, and bonds only to N206. That charge's energies and levels are those of the open vacancy with the passivant beside it. This site's other passivants may count from the higher form, so their energies needn't compare with these. Bare: In HSE06's charge +1, 0 and −1 the stack has rebonded well beyond the defect, and an atom over 5 Å away has moved by over 1 Å. Its energy and levels include that rearrangement. Bare: In HSE06's charge +1, 0 and −1 one of the stack's own H atoms has left its bond (N141–H142), which makes another defect. Its energy and levels include that reaction. With the passivant: In HSE06's charge +2, +1, 0, −1 and −2 the stack has rebonded well beyond the defect, and an atom over 5 Å away has moved by over 1 Å. Its energy and levels include that rearrangement. With the passivant: In HSE06's charge +2, +1, 0, −1 and −2 one of the stack's own H atoms has left its bond (N141–H142 and N143–H144), which makes another defect. Its energy and levels include that reaction.", "HSE06": -0.58, "HISS": -0.36, "TASK": -1.21, "r²SCAN": -0.88}, {"member": "O", "note": "In HSE06 these two charges are never the lowest together. Bare: In HSE06's charge +1, 0 and −1 the stack has rebonded well beyond the defect, and an atom over 5 Å away has moved by over 1 Å. Its energy and levels include that rearrangement. Bare: In HSE06's charge +1, 0 and −1 one of the stack's own H atoms has left its bond (N141–H142), which makes another defect. Its energy and levels include that reaction. With the passivant: In HSE06's charge +1 and −1 the stack has rebonded well beyond the defect, and an atom over 5 Å away has moved by over 1 Å. Its energy and levels include that rearrangement. With the passivant: In HSE06's charge +1 and −1 one of the stack's own H atoms has left its bond (N141–H142), which makes another defect. Its energy and levels include that reaction.", "HSE06": 1.95, "HISS": 2.1, "TASK": 1.72, "r²SCAN": 1.5}], "agreement": {"margin": 0.05, "HISS against HSE06": {"on_each_member's_sign": {"agree": 3, "disagree": 0}, "on_each_pair's_order": {"agree": 3, "disagree": 0}, "mean_difference": 0.137, "mean_absolute_difference_as_percent_of_the_mean_size": 8.5, "mean_absolute_difference_in_changes_between_members_as_percent_of_their_mean_size": 6.3}, "TASK against HSE06": {"on_each_member's_sign": {"agree": 3, "disagree": 0}, "on_each_pair's_order": {"agree": 3, "disagree": 0}, "mean_difference": -0.39, "mean_absolute_difference_as_percent_of_the_mean_size": 24.4, "mean_absolute_difference_in_changes_between_members_as_percent_of_their_mean_size": 14.0}, "r²SCAN against HSE06": {"on_each_member's_sign": {"agree": 3, "disagree": 0}, "on_each_pair's_order": {"agree": 3, "disagree": 0}, "mean_difference": -0.39, "mean_absolute_difference_as_percent_of_the_mean_size": 24.4, "mean_absolute_difference_in_changes_between_members_as_percent_of_their_mean_size": 5.3}}}, {"quantity": "the level +1/−1 with the passivant, in eV over the valence edge of Si", "methods_and_checks": ["Plane-wave PAW DFT, with waves that fade out about a cutoff of 510 eV and end at 561, the one k-point (¼, ¼, ¼) and 0.01 eV of Gaussian smearing. The meta-GGA r²SCAN and the screened hybrid HSE06 each relaxed all the atoms, at a fixed lattice. The learned potential PET-MAD proposed the forms. Each defect is in its lowest held charge, and a group such as OH is whole unless a note says otherwise. A layer's band edges are calculated apart, in the same functional on a k-mesh, and lined up by the potential at its inner atoms. They are the bulk material's, and lack a thin layer's confinement, though a monolayer's are those of the lone sheet. A crystal's have r²SCAN's shift from spin–orbit coupling, which nothing else has, and a glass's lie in the tails of its bands. Against 10 measured activation energies of H₂'s reaction with dangling bonds and of the H's loss, with zero-point terms, HSE06 was 0.35 eV off on average (16% of their size). That missed our marks, but beat predicting no change between like cases. The others' mean misses were: HISS 0.36 eV (17%), r²SCAN 0.39 eV (18%). At the Si and Ge of a channel, its barriers counted from H₂ in the gas were on average 0.33 eV too low (21%), and its energies to free an H atom 0.48 eV too high (18%). Some of the measured barriers count from H₂ dissolved in the oxide, which could move that first error by 0.1 eV (6%) either way. Those are all in Si, SiGe, SiC or SiO₂, and no other material's, passivant's or step's energy was checked. r²SCAN's anharmonic X–H stretches were on average 2.6% from 12 measured ones, some of them on free surfaces. That failed our check, as it did no better between like cases than predicting no change. Against 10 measured levels of dangling bonds at Si and SiC under SiO₂, HSE06 was 0.58 eV off on average (28% of the gap). That failed our check, as it did no better between like cases than predicting no change. On Si its +1/0 levels were on average 0.31 eV too low (28%), and its 0/−1 levels 0.13 eV too high (12%). On SiC those of a C adatom over a second-layer C, which may not be the measured centre, were 2.01 eV too high (62%). Against 46 measured levels of main-group defects in bulk crystals, placed in the middle of such stacks' channels, HSE06 gave a value for 43, and was 0.13 eV off on average (7% of the gap). That missed our marks, but beat predicting no change between like cases. Against 24 measured levels of transition metals placed likewise, HSE06 was 0.18 eV off on average (13% of the gap). That passed our check. Against 9 measured levels in insulators, which are less surely assigned, HSE06 gave a value for 7, and was 0.54 eV off on average (8% of the insulator's calculated gap), mostly too low. That missed our marks, but beat predicting no change between like cases. Against 36 measured valence offsets at insulators, HSE06 was 0.73 eV off on average (36% of their size), mostly too low. That missed our marks, but beat predicting no change between like cases. HSE06's isotropic hyperfine couplings were a median of 22% from 9 measured ones. That missed our marks, but beat predicting no change between like cases. For Si₃N₄ on Si(001), the HSE06 barrier for holes from Si into amorphous Si₃N₄, as a mean over its interfaces, is 0.43 eV (23%) under the median of 5 laboratories' measurements. For Si₃N₄ on Si(001), the HSE06 barrier for electrons from the valence edge of Si into amorphous Si₃N₄, as a mean over its interfaces, is 0.20 eV (6%) under one laboratory's measurement. At the nitride's K centre (a dangling bond on Si with three N behind it), HSE06 had the neutral's spin on that Si, as measured, at 6 of 6 sites, and the measured negative U at 2 of 6 sites (with no value at 1). The mean of its two levels was 1.22 eV too low (27% of the gap). This is no independent check. "], "members": [{"member": "2 H", "note": "In HSE06's charge +3 the passivant has left the vacancy's neighbours, and bonds only to N206 and N248. That charge's energies and levels are those of the open vacancy with the passivant beside it. In HSE06's charge +2 the passivant has left the vacancy's neighbours, and bonds only to N206 and N248. That charge's energies and levels are those of the open vacancy with the passivant beside it. Bare: In HSE06's charge +1, 0 and −1 the stack has rebonded well beyond the defect, and an atom over 5 Å away has moved by over 1 Å. Its energy and levels include that rearrangement. Bare: In HSE06's charge +1, 0 and −1 one of the stack's own H atoms has left its bond (N141–H142), which makes another defect. Its energy and levels include that reaction. With the passivant: In charge −1 the atoms ended in different forms in HSE06 and r²SCAN, so part of their difference is one of structure. With the passivant: In HSE06's charge +3, +2, +1 and −1 the stack has rebonded well beyond the defect, and an atom over 5 Å away has moved by over 1 Å. Its energy and levels include that rearrangement. With the passivant: In HSE06's charge +3, +2, +1 and −1 one of the stack's own H atoms has left its bond (N141–H142), which makes another defect. Its energy and levels include that reaction.", "HSE06": 0.82, "HISS": 0.93, "TASK": 0.52, "r²SCAN": 0.5}, {"member": "O", "note": "Bare: In HSE06's charge +1, 0 and −1 the stack has rebonded well beyond the defect, and an atom over 5 Å away has moved by over 1 Å. Its energy and levels include that rearrangement. Bare: In HSE06's charge +1, 0 and −1 one of the stack's own H atoms has left its bond (N141–H142), which makes another defect. Its energy and levels include that reaction. With the passivant: In HSE06's charge +1 and −1 the stack has rebonded well beyond the defect, and an atom over 5 Å away has moved by over 1 Å. Its energy and levels include that rearrangement. With the passivant: In HSE06's charge +1 and −1 one of the stack's own H atoms has left its bond (N141–H142), which makes another defect. Its energy and levels include that reaction.", "HSE06": 0.7, "HISS": 0.88, "TASK": 0.44, "r²SCAN": 0.38}], "agreement": {"margin": 0.05, "HISS against HSE06": {"on_each_member's_sign": {"agree": 2, "disagree": 0}, "on_each_pair's_order": {"agree": 0, "disagree": 0, "too_close_to_tell": 1}, "mean_difference": 0.145, "mean_absolute_difference_as_percent_of_the_mean_size": 19.1, "mean_absolute_difference_in_changes_between_members_as_percent_of_their_mean_size": 58.3}, "TASK against HSE06": {"on_each_member's_sign": {"agree": 2, "disagree": 0}, "on_each_pair's_order": {"agree": 1, "disagree": 0}, "mean_difference": -0.28, "mean_absolute_difference_as_percent_of_the_mean_size": 36.8, "mean_absolute_difference_in_changes_between_members_as_percent_of_their_mean_size": 33.3}, "r²SCAN against HSE06": {"on_each_member's_sign": {"agree": 2, "disagree": 0}, "on_each_pair's_order": {"agree": 1, "disagree": 0}, "mean_difference": -0.32, "mean_absolute_difference_as_percent_of_the_mean_size": 42.1, "mean_absolute_difference_in_changes_between_members_as_percent_of_their_mean_size": 0.0}}}, {"quantity": "the level 0/−1 with the passivant, in eV over the valence edge of Si", "methods_and_checks": ["Plane-wave PAW DFT, with waves that fade out about a cutoff of 510 eV and end at 561, the one k-point (¼, ¼, ¼) and 0.01 eV of Gaussian smearing. The meta-GGA r²SCAN and the screened hybrid HSE06 each relaxed all the atoms, at a fixed lattice. The learned potential PET-MAD proposed the forms. Each defect is in its lowest held charge, and a group such as OH is whole unless a note says otherwise. A layer's band edges are calculated apart, in the same functional on a k-mesh, and lined up by the potential at its inner atoms. They are the bulk material's, and lack a thin layer's confinement, though a monolayer's are those of the lone sheet. A crystal's have r²SCAN's shift from spin–orbit coupling, which nothing else has, and a glass's lie in the tails of its bands. Against 10 measured activation energies of H₂'s reaction with dangling bonds and of the H's loss, with zero-point terms, HSE06 was 0.35 eV off on average (16% of their size). That missed our marks, but beat predicting no change between like cases. The others' mean misses were: HISS 0.36 eV (17%), r²SCAN 0.39 eV (18%). At the Si and Ge of a channel, its barriers counted from H₂ in the gas were on average 0.33 eV too low (21%), and its energies to free an H atom 0.48 eV too high (18%). Some of the measured barriers count from H₂ dissolved in the oxide, which could move that first error by 0.1 eV (6%) either way. Those are all in Si, SiGe, SiC or SiO₂, and no other material's, passivant's or step's energy was checked. r²SCAN's anharmonic X–H stretches were on average 2.6% from 12 measured ones, some of them on free surfaces. That failed our check, as it did no better between like cases than predicting no change. Against 10 measured levels of dangling bonds at Si and SiC under SiO₂, HSE06 was 0.58 eV off on average (28% of the gap). That failed our check, as it did no better between like cases than predicting no change. On Si its +1/0 levels were on average 0.31 eV too low (28%), and its 0/−1 levels 0.13 eV too high (12%). On SiC those of a C adatom over a second-layer C, which may not be the measured centre, were 2.01 eV too high (62%). Against 46 measured levels of main-group defects in bulk crystals, placed in the middle of such stacks' channels, HSE06 gave a value for 43, and was 0.13 eV off on average (7% of the gap). That missed our marks, but beat predicting no change between like cases. Against 24 measured levels of transition metals placed likewise, HSE06 was 0.18 eV off on average (13% of the gap). That passed our check. Against 9 measured levels in insulators, which are less surely assigned, HSE06 gave a value for 7, and was 0.54 eV off on average (8% of the insulator's calculated gap), mostly too low. That missed our marks, but beat predicting no change between like cases. Against 36 measured valence offsets at insulators, HSE06 was 0.73 eV off on average (36% of their size), mostly too low. That missed our marks, but beat predicting no change between like cases. HSE06's isotropic hyperfine couplings were a median of 22% from 9 measured ones. That missed our marks, but beat predicting no change between like cases. For Si₃N₄ on Si(001), the HSE06 barrier for holes from Si into amorphous Si₃N₄, as a mean over its interfaces, is 0.43 eV (23%) under the median of 5 laboratories' measurements. For Si₃N₄ on Si(001), the HSE06 barrier for electrons from the valence edge of Si into amorphous Si₃N₄, as a mean over its interfaces, is 0.20 eV (6%) under one laboratory's measurement. At the nitride's K centre (a dangling bond on Si with three N behind it), HSE06 had the neutral's spin on that Si, as measured, at 6 of 6 sites, and the measured negative U at 2 of 6 sites (with no value at 1). The mean of its two levels was 1.22 eV too low (27% of the gap). This is no independent check. "], "members": [{"member": "2 H", "note": "In HSE06 these two charges are never the lowest together. In HSE06's charge +3 the passivant has left the vacancy's neighbours, and bonds only to N206 and N248. That charge's energies and levels are those of the open vacancy with the passivant beside it. In HSE06's charge +2 the passivant has left the vacancy's neighbours, and bonds only to N206 and N248. That charge's energies and levels are those of the open vacancy with the passivant beside it. Bare: In HSE06's charge +1, 0 and −1 the stack has rebonded well beyond the defect, and an atom over 5 Å away has moved by over 1 Å. Its energy and levels include that rearrangement. Bare: In HSE06's charge +1, 0 and −1 one of the stack's own H atoms has left its bond (N141–H142), which makes another defect. Its energy and levels include that reaction. With the passivant: In charge −1 the atoms ended in different forms in HSE06 and r²SCAN, so part of their difference is one of structure. With the passivant: In HSE06's charge +3, +2, +1 and −1 the stack has rebonded well beyond the defect, and an atom over 5 Å away has moved by over 1 Å. Its energy and levels include that rearrangement. With the passivant: In HSE06's charge +3, +2, +1 and −1 one of the stack's own H atoms has left its bond (N141–H142), which makes another defect. Its energy and levels include that reaction.", "HSE06": -0.63, "HISS": -0.46, "TASK": -0.92, "r²SCAN": -0.85}, {"member": "F", "note": "In HSE06 these two charges are never the lowest together. This site's other passivants may count from the higher form, so their energies needn't compare with these. Bare: In HSE06's charge +1, 0 and −1 the stack has rebonded well beyond the defect, and an atom over 5 Å away has moved by over 1 Å. Its energy and levels include that rearrangement. Bare: In HSE06's charge +1, 0 and −1 one of the stack's own H atoms has left its bond (N141–H142), which makes another defect. Its energy and levels include that reaction. With the passivant: In charge −2 the atoms ended in different forms in HSE06 and r²SCAN, so part of their difference is one of structure. With the passivant: In HSE06's charge 0, −1 and −2 the stack has rebonded well beyond the defect, and an atom over 5 Å away has moved by over 1 Å. Its energy and levels include that rearrangement. With the passivant: In HSE06's charge 0 one of the stack's own H atoms has left its bond (N141–H142), which makes another defect. Its energy and levels include that reaction.", "HSE06": 2.77, "HISS": 2.99, "TASK": 2.53, "r²SCAN": 2.32}, {"member": "H", "note": "In HSE06 these two charges are never the lowest together. In HSE06's charge +2 the passivant has left the vacancy's neighbours, and bonds only to N206. That charge's energies and levels are those of the open vacancy with the passivant beside it. In HSE06's charge +1 the passivant has left the vacancy's neighbours, and bonds only to N206. That charge's energies and levels are those of the open vacancy with the passivant beside it. This site's other passivants may count from the higher form, so their energies needn't compare with these. Bare: In HSE06's charge +1, 0 and −1 the stack has rebonded well beyond the defect, and an atom over 5 Å away has moved by over 1 Å. Its energy and levels include that rearrangement. Bare: In HSE06's charge +1, 0 and −1 one of the stack's own H atoms has left its bond (N141–H142), which makes another defect. Its energy and levels include that reaction. With the passivant: In HSE06's charge +2, +1, 0, −1 and −2 the stack has rebonded well beyond the defect, and an atom over 5 Å away has moved by over 1 Å. Its energy and levels include that rearrangement. With the passivant: In HSE06's charge +2, +1, 0, −1 and −2 one of the stack's own H atoms has left its bond (N141–H142 and N143–H144), which makes another defect. Its energy and levels include that reaction.", "HSE06": 2.69, "HISS": 2.87, "TASK": 2.53, "r²SCAN": 2.25}, {"member": "O", "note": "In HSE06 these two charges are never the lowest together. Bare: In HSE06's charge +1, 0 and −1 the stack has rebonded well beyond the defect, and an atom over 5 Å away has moved by over 1 Å. Its energy and levels include that rearrangement. Bare: In HSE06's charge +1, 0 and −1 one of the stack's own H atoms has left its bond (N141–H142), which makes another defect. Its energy and levels include that reaction. With the passivant: In HSE06's charge +1 and −1 the stack has rebonded well beyond the defect, and an atom over 5 Å away has moved by over 1 Å. Its energy and levels include that rearrangement. With the passivant: In HSE06's charge +1 and −1 one of the stack's own H atoms has left its bond (N141–H142), which makes another defect. Its energy and levels include that reaction.", "HSE06": -0.54, "HISS": -0.34, "TASK": -0.83, "r²SCAN": -0.74}], "agreement": {"margin": 0.05, "HISS against HSE06": {"on_each_member's_sign": {"agree": 4, "disagree": 0}, "on_each_pair's_order": {"agree": 6, "disagree": 0}, "mean_difference": 0.193, "mean_absolute_difference_as_percent_of_the_mean_size": 11.6, "mean_absolute_difference_in_changes_between_members_as_percent_of_their_mean_size": 1.3}, "TASK against HSE06": {"on_each_member's_sign": {"agree": 4, "disagree": 0}, "on_each_pair's_order": {"agree": 5, "disagree": 0, "too_close_to_tell": 1}, "mean_difference": -0.245, "mean_absolute_difference_as_percent_of_the_mean_size": 14.8, "mean_absolute_difference_in_changes_between_members_as_percent_of_their_mean_size": 3.3}, "r²SCAN against HSE06": {"on_each_member's_sign": {"agree": 4, "disagree": 0}, "on_each_pair's_order": {"agree": 6, "disagree": 0}, "mean_difference": -0.328, "mean_absolute_difference_as_percent_of_the_mean_size": 19.8, "mean_absolute_difference_in_changes_between_members_as_percent_of_their_mean_size": 7.2}}}, {"quantity": "the level 0/−2 with the passivant, in eV over the valence edge of Si", "methods_and_checks": ["Plane-wave PAW DFT, with waves that fade out about a cutoff of 510 eV and end at 561, the one k-point (¼, ¼, ¼) and 0.01 eV of Gaussian smearing. The meta-GGA r²SCAN and the screened hybrid HSE06 each relaxed all the atoms, at a fixed lattice. The learned potential PET-MAD proposed the forms. Each defect is in its lowest held charge, and a group such as OH is whole unless a note says otherwise. A layer's band edges are calculated apart, in the same functional on a k-mesh, and lined up by the potential at its inner atoms. They are the bulk material's, and lack a thin layer's confinement, though a monolayer's are those of the lone sheet. A crystal's have r²SCAN's shift from spin–orbit coupling, which nothing else has, and a glass's lie in the tails of its bands. Against 10 measured activation energies of H₂'s reaction with dangling bonds and of the H's loss, with zero-point terms, HSE06 was 0.35 eV off on average (16% of their size). That missed our marks, but beat predicting no change between like cases. The others' mean misses were: HISS 0.36 eV (17%), r²SCAN 0.39 eV (18%). At the Si and Ge of a channel, its barriers counted from H₂ in the gas were on average 0.33 eV too low (21%), and its energies to free an H atom 0.48 eV too high (18%). Some of the measured barriers count from H₂ dissolved in the oxide, which could move that first error by 0.1 eV (6%) either way. Those are all in Si, SiGe, SiC or SiO₂, and no other material's, passivant's or step's energy was checked. r²SCAN's anharmonic X–H stretches were on average 2.6% from 12 measured ones, some of them on free surfaces. That failed our check, as it did no better between like cases than predicting no change. Against 10 measured levels of dangling bonds at Si and SiC under SiO₂, HSE06 was 0.58 eV off on average (28% of the gap). That failed our check, as it did no better between like cases than predicting no change. On Si its +1/0 levels were on average 0.31 eV too low (28%), and its 0/−1 levels 0.13 eV too high (12%). On SiC those of a C adatom over a second-layer C, which may not be the measured centre, were 2.01 eV too high (62%). Against 46 measured levels of main-group defects in bulk crystals, placed in the middle of such stacks' channels, HSE06 gave a value for 43, and was 0.13 eV off on average (7% of the gap). That missed our marks, but beat predicting no change between like cases. Against 24 measured levels of transition metals placed likewise, HSE06 was 0.18 eV off on average (13% of the gap). That passed our check. Against 9 measured levels in insulators, which are less surely assigned, HSE06 gave a value for 7, and was 0.54 eV off on average (8% of the insulator's calculated gap), mostly too low. That missed our marks, but beat predicting no change between like cases. Against 36 measured valence offsets at insulators, HSE06 was 0.73 eV off on average (36% of their size), mostly too low. That missed our marks, but beat predicting no change between like cases. HSE06's isotropic hyperfine couplings were a median of 22% from 9 measured ones. That missed our marks, but beat predicting no change between like cases. For Si₃N₄ on Si(001), the HSE06 barrier for holes from Si into amorphous Si₃N₄, as a mean over its interfaces, is 0.43 eV (23%) under the median of 5 laboratories' measurements. For Si₃N₄ on Si(001), the HSE06 barrier for electrons from the valence edge of Si into amorphous Si₃N₄, as a mean over its interfaces, is 0.20 eV (6%) under one laboratory's measurement. At the nitride's K centre (a dangling bond on Si with three N behind it), HSE06 had the neutral's spin on that Si, as measured, at 6 of 6 sites, and the measured negative U at 2 of 6 sites (with no value at 1). The mean of its two levels was 1.22 eV too low (27% of the gap). This is no independent check. "], "members": [{"member": "F", "note": "This site's other passivants may count from the higher form, so their energies needn't compare with these. Bare: In HSE06's charge +1, 0 and −1 the stack has rebonded well beyond the defect, and an atom over 5 Å away has moved by over 1 Å. Its energy and levels include that rearrangement. Bare: In HSE06's charge +1, 0 and −1 one of the stack's own H atoms has left its bond (N141–H142), which makes another defect. Its energy and levels include that reaction. With the passivant: In charge −2 the atoms ended in different forms in HSE06 and r²SCAN, so part of their difference is one of structure. With the passivant: In HSE06's charge 0, −1 and −2 the stack has rebonded well beyond the defect, and an atom over 5 Å away has moved by over 1 Å. Its energy and levels include that rearrangement. With the passivant: In HSE06's charge 0 one of the stack's own H atoms has left its bond (N141–H142), which makes another defect. Its energy and levels include that reaction.", "HSE06": 2.52, "HISS": 2.83, "TASK": 2.41, "r²SCAN": 2.27}, {"member": "H", "note": "In HSE06's charge +2 the passivant has left the vacancy's neighbours, and bonds only to N206. That charge's energies and levels are those of the open vacancy with the passivant beside it. In HSE06's charge +1 the passivant has left the vacancy's neighbours, and bonds only to N206. That charge's energies and levels are those of the open vacancy with the passivant beside it. This site's other passivants may count from the higher form, so their energies needn't compare with these. Bare: In HSE06's charge +1, 0 and −1 the stack has rebonded well beyond the defect, and an atom over 5 Å away has moved by over 1 Å. Its energy and levels include that rearrangement. Bare: In HSE06's charge +1, 0 and −1 one of the stack's own H atoms has left its bond (N141–H142), which makes another defect. Its energy and levels include that reaction. With the passivant: In HSE06's charge +2, +1, 0, −1 and −2 the stack has rebonded well beyond the defect, and an atom over 5 Å away has moved by over 1 Å. Its energy and levels include that rearrangement. With the passivant: In HSE06's charge +2, +1, 0, −1 and −2 one of the stack's own H atoms has left its bond (N141–H142 and N143–H144), which makes another defect. Its energy and levels include that reaction.", "HSE06": 2.08, "HISS": 2.32, "TASK": 1.59, "r²SCAN": 1.62}], "agreement": {"margin": 0.05, "HISS against HSE06": {"on_each_member's_sign": {"agree": 2, "disagree": 0}, "on_each_pair's_order": {"agree": 1, "disagree": 0}, "mean_difference": 0.275, "mean_absolute_difference_as_percent_of_the_mean_size": 12.0, "mean_absolute_difference_in_changes_between_members_as_percent_of_their_mean_size": 15.9}, "TASK against HSE06": {"on_each_member's_sign": {"agree": 2, "disagree": 0}, "on_each_pair's_order": {"agree": 1, "disagree": 0}, "mean_difference": -0.3, "mean_absolute_difference_as_percent_of_the_mean_size": 13.0, "mean_absolute_difference_in_changes_between_members_as_percent_of_their_mean_size": 86.4}, "r²SCAN against HSE06": {"on_each_member's_sign": {"agree": 2, "disagree": 0}, "on_each_pair's_order": {"agree": 1, "disagree": 0}, "mean_difference": -0.355, "mean_absolute_difference_as_percent_of_the_mean_size": 15.4, "mean_absolute_difference_in_changes_between_members_as_percent_of_their_mean_size": 47.7}}}, {"quantity": "the level −1/−2 with the passivant, in eV over the valence edge of Si", "methods_and_checks": ["Plane-wave PAW DFT, with waves that fade out about a cutoff of 510 eV and end at 561, the one k-point (¼, ¼, ¼) and 0.01 eV of Gaussian smearing. The meta-GGA r²SCAN and the screened hybrid HSE06 each relaxed all the atoms, at a fixed lattice. The learned potential PET-MAD proposed the forms. Each defect is in its lowest held charge, and a group such as OH is whole unless a note says otherwise. A layer's band edges are calculated apart, in the same functional on a k-mesh, and lined up by the potential at its inner atoms. They are the bulk material's, and lack a thin layer's confinement, though a monolayer's are those of the lone sheet. A crystal's have r²SCAN's shift from spin–orbit coupling, which nothing else has, and a glass's lie in the tails of its bands. Against 10 measured activation energies of H₂'s reaction with dangling bonds and of the H's loss, with zero-point terms, HSE06 was 0.35 eV off on average (16% of their size). That missed our marks, but beat predicting no change between like cases. The others' mean misses were: HISS 0.36 eV (17%), r²SCAN 0.39 eV (18%). At the Si and Ge of a channel, its barriers counted from H₂ in the gas were on average 0.33 eV too low (21%), and its energies to free an H atom 0.48 eV too high (18%). Some of the measured barriers count from H₂ dissolved in the oxide, which could move that first error by 0.1 eV (6%) either way. Those are all in Si, SiGe, SiC or SiO₂, and no other material's, passivant's or step's energy was checked. r²SCAN's anharmonic X–H stretches were on average 2.6% from 12 measured ones, some of them on free surfaces. That failed our check, as it did no better between like cases than predicting no change. Against 10 measured levels of dangling bonds at Si and SiC under SiO₂, HSE06 was 0.58 eV off on average (28% of the gap). That failed our check, as it did no better between like cases than predicting no change. On Si its +1/0 levels were on average 0.31 eV too low (28%), and its 0/−1 levels 0.13 eV too high (12%). On SiC those of a C adatom over a second-layer C, which may not be the measured centre, were 2.01 eV too high (62%). Against 46 measured levels of main-group defects in bulk crystals, placed in the middle of such stacks' channels, HSE06 gave a value for 43, and was 0.13 eV off on average (7% of the gap). That missed our marks, but beat predicting no change between like cases. Against 24 measured levels of transition metals placed likewise, HSE06 was 0.18 eV off on average (13% of the gap). That passed our check. Against 9 measured levels in insulators, which are less surely assigned, HSE06 gave a value for 7, and was 0.54 eV off on average (8% of the insulator's calculated gap), mostly too low. That missed our marks, but beat predicting no change between like cases. Against 36 measured valence offsets at insulators, HSE06 was 0.73 eV off on average (36% of their size), mostly too low. That missed our marks, but beat predicting no change between like cases. HSE06's isotropic hyperfine couplings were a median of 22% from 9 measured ones. That missed our marks, but beat predicting no change between like cases. For Si₃N₄ on Si(001), the HSE06 barrier for holes from Si into amorphous Si₃N₄, as a mean over its interfaces, is 0.43 eV (23%) under the median of 5 laboratories' measurements. For Si₃N₄ on Si(001), the HSE06 barrier for electrons from the valence edge of Si into amorphous Si₃N₄, as a mean over its interfaces, is 0.20 eV (6%) under one laboratory's measurement. At the nitride's K centre (a dangling bond on Si with three N behind it), HSE06 had the neutral's spin on that Si, as measured, at 6 of 6 sites, and the measured negative U at 2 of 6 sites (with no value at 1). The mean of its two levels was 1.22 eV too low (27% of the gap). This is no independent check. "], "members": [{"member": "F", "note": "In HSE06 these two charges are never the lowest together. This site's other passivants may count from the higher form, so their energies needn't compare with these. Bare: In HSE06's charge +1, 0 and −1 the stack has rebonded well beyond the defect, and an atom over 5 Å away has moved by over 1 Å. Its energy and levels include that rearrangement. Bare: In HSE06's charge +1, 0 and −1 one of the stack's own H atoms has left its bond (N141–H142), which makes another defect. Its energy and levels include that reaction. With the passivant: In charge −2 the atoms ended in different forms in HSE06 and r²SCAN, so part of their difference is one of structure. With the passivant: In HSE06's charge 0, −1 and −2 the stack has rebonded well beyond the defect, and an atom over 5 Å away has moved by over 1 Å. Its energy and levels include that rearrangement. With the passivant: In HSE06's charge 0 one of the stack's own H atoms has left its bond (N141–H142), which makes another defect. Its energy and levels include that reaction."}, {"member": "H", "note": "In HSE06 these two charges are never the lowest together. In HSE06's charge +2 the passivant has left the vacancy's neighbours, and bonds only to N206. That charge's energies and levels are those of the open vacancy with the passivant beside it. In HSE06's charge +1 the passivant has left the vacancy's neighbours, and bonds only to N206. That charge's energies and levels are those of the open vacancy with the passivant beside it. This site's other passivants may count from the higher form, so their energies needn't compare with these. Bare: In HSE06's charge +1, 0 and −1 the stack has rebonded well beyond the defect, and an atom over 5 Å away has moved by over 1 Å. Its energy and levels include that rearrangement. Bare: In HSE06's charge +1, 0 and −1 one of the stack's own H atoms has left its bond (N141–H142), which makes another defect. Its energy and levels include that reaction. With the passivant: In HSE06's charge +2, +1, 0, −1 and −2 the stack has rebonded well beyond the defect, and an atom over 5 Å away has moved by over 1 Å. Its energy and levels include that rearrangement. With the passivant: In HSE06's charge +2, +1, 0, −1 and −2 one of the stack's own H atoms has left its bond (N141–H142 and N143–H144), which makes another defect. Its energy and levels include that reaction.", "HSE06": 1.47, "HISS": 1.76, "TASK": 0.65, "r²SCAN": 0.98}]}]}